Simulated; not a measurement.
{"material": "amorphous SiO₂/largely crystalline HfO₂ with an oxide layer of U, at 3.6×10¹⁴ cations/cm²", "family": "thinner and thicker dipole layers between amorphous silica and largely crystalline hafnia", "design": {"dopant": "U", "codopant": null, "share": 50, "cations": 4}, "added_cations_1e14_per_cm2": {"U": 3.63}, "method": "Learned potentials made this structure. NEP89 quenched the two films, and PET-MAD relaxed them, and then, with every mass set to 25 u, melted the middle of the stack at 5000 K, held it at 3200 K for 4.5 ps, cooled it to 1400 K in 9 ps and then to 100 K, and relaxed it. r²SCAN at 500 eV (PAW, Γ point, dipole correction) then relaxed it for up to 12 steps, towards 0.12 eV/Å. Atoms tagged 0 stayed where the potentials put them, and those tagged 2 moved as one body. The undoped stacks' and crystalline oxides' values were calculated beforehand in the DFT code, with the same PAW files. A threshold shift is the vacuum step of a blank, which is the same stack with a layer of HfO₂, less this stack's. The blank's layer has as many cations as this one. What HSE06 adds to the blank is taken from a blank with eight. No cell was tested for whether bonds still join the silica to the hafnia.", "check_against_measurements": "At this dose the method failed its check. With La, Al and Y, mean shifts from the blank were 0.165 V off, where predicting no shift gives 0.166, though the three came out in the measured order. From the stack with no layer, which wasn't the check's zero, they were 0.05 V off. The measured values were interpolated or scaled from other doses, and the other elements and quantities are unchecked at this one. No measured shift was compared for U.", "limits": "There is no silicon channel, gate metal or fixed charge, and the layer was put at the interface by hand. The potentials have no explicit long-range electrostatics. PET-MAD's energies favour large dipoles more than r²SCAN's do, so it probably exaggerates differences between layers. The slab's free faces can set its gap. The melt's height is fixed by an assumed volume for each oxide, which the added thickness mostly repeats.", "note": "This is one small glass. Its step scatters from glass to glass by 0.6 to 1.2 V, depending on the layer, so only the mean of many is a prediction. A state's shares are as the DFT code divides it among the atoms, and another division would give other shares.", "zero_of_the_shifts": "The blank only adds HfO₂ to HfO₂, which should shift nothing, yet its vacuum step lies 0.21 ± 0.05 V from that of the stack with no layer, for an unknown cause. So the zero of these shifts is unsure by about that much, and those from the blank were mostly more negative than the measured ones.", "threshold_shift_of_all_cells_V": {"mean": -0.295, "standard_error": 0.068, "cells": 122, "mean_from_the_stack_with_no_layer": -0.094}, "r2SCAN": {"vacuum_step_hafnia_less_silica_eV": -2.184, "slab_gap_eV": 1.656, "highest_filled_state_shares": {"O": 0.95, "Si": 0.03, "Hf": 0.01, "U": 0.01}, "lowest_empty_state_shares": {"O": 0.1, "Si": 0.0, "Hf": 0.0, "U": 0.9}, "threshold_shift_V": 0.996, "largest_force_left_eV_per_angstrom": 0.117, "dopants": {"U": {"effective_coordination_number": 4.88, "oxygen_bond_angstrom": 2.047, "share_of_its_oxygens_on_Si": 0.15, "share_of_its_oxygens_on_Hf": 0.9}}, "Si_O_Si_bridges": 41, "oxygens_on_one_Si": 14, "O_O_bonds": 0}, "structure_from_the_learned_potentials": {"cell_angstrom": [10.5, 10.5, 29.0], "elements": "O O O O O O Si O O O O O Si Si O O Si O O Si O O Si Si O O O Si O Si Si O O O O O Si O O O Si O O Si Si Si O Si Si Si Si Si O O Si Si O O O O O Si O O Si O O O O O O O Hf O Hf Hf O Hf Hf Hf O Hf O O O O O O O Hf Hf O Hf Hf O O O O Hf O O O Hf O O O O Hf O O O O O Hf O O O Hf Hf Hf O Hf O O O Hf Hf O O O O O O O O O O Hf Hf O O O Hf O U O O U O U O O O O U O O O O O", "tags": "1101110100001111010000111111010101100110101000101111100111111001100000012111212122221221212121112122112121121112211121111222212211221222212111221111111111111111", "positions_angstrom": [[1.612, 2.938, 13.829], [2.102, 0.214, 13.402], [5.738, 10.232, 6.442], [9.844, 1.64, 17.813], [5.94, 2.268, 17.341], [5.085, 2.102, 10.023], [6.43, 6.566, 7.671], [5.154, 9.363, 12.915], [1.25, 0.537, 7.556], [0.655, 1.933, 5.435], [3.642, 8.702, 6.881], [6.142, 5.999, 9.192], [8.411, 2.681, 12.717], [5.056, 6.734, 10.181], [10.053, 1.364, 9.247], [6.581, 0.11, 10.97], [0.728, 7.141, 8.072], [2.396, 2.079, 9.335], [9.621, 7.134, 5.525], [8.644, 1.46, 8.41], [10.139, 5.967, 7.829], [3.02, 0.403, 5.763], [2.825, 5.554, 11.984], [9.105, 8.426, 13.305], [1.255, 7.737, 14.639], [7.126, 2.66, 11.73], [1.368, 9.524, 11.102], [5.22, 10.002, 14.404], [0.461, 9.756, 5.33], [6.327, 9.206, 11.807], [0.999, 1.764, 8.592], [4.203, 5.693, 11.08], [2.16, 6.698, 7.419], [0.79, 7.402, 9.672], [8.707, 1.133, 13.07], [4.944, 6.432, 6.956], [1.363, 0.512, 5.939], [7.593, 2.219, 9.357], [7.674, 8.728, 12.593], [7.773, 0.113, 8.184], [3.754, 1.242, 9.664], [8.379, 9.39, 6.013], [8.255, 3.784, 17.425], [7.14, 9.61, 7.07], [4.124, 10.233, 6.82], [3.674, 7.267, 7.591], [7.792, 3.334, 14.096], [10.28, 2.947, 6.42], [0.957, 7.966, 11.192], [4.77, 5.257, 18.746], [1.984, 0.336, 11.821], [0.963, 3.121, 12.358], [6.132, 9.02, 15.344], [0.056, 8.493, 7.476], [9.87, 8.713, 6.023], [6.582, 1.71, 10.532], [1.114, 1.702, 11.56], [2.049, 6.982, 11.869], [9.819, 3.423, 12.334], [8.656, 7.349, 19.886], [9.384, 9.617, 14.393], [9.252, 5.818, 6.473], [8.962, 2.128, 6.958], [5.832, 7.957, 10.903], [9.04, 0.692, 14.607], [9.746, 4.379, 5.829], [3.961, 7.389, 9.186], [6.796, 8.162, 7.734], [7.65, 5.815, 6.878], [4.055, 0.388, 8.314], [0.745, 3.134, 7.736], [3.42, 0.453, 11.032], [5.138, 6.736, 22.14], [7.229, 6.178, 16.195], [6.189, 2.494, 15.279], [0.29, 6.498, 15.801], [5.137, 2.852, 23.613], [3.68, 8.4, 19.464], [3.387, 4.148, 23.243], [0.174, 7.742, 18.985], [1.638, 2.853, 23.616], [6.889, 9.399, 23.241], [10.388, 0.369, 21.855], [6.887, 2.898, 21.659], [5.733, 1.011, 14.142], [5.14, 8.104, 23.611], [5.137, 0.044, 23.665], [1.546, 2.263, 16.804], [3.386, 2.897, 21.658], [0.276, 4.332, 20.013], [3.388, 9.399, 23.241], [9.586, 6.67, 17.542], [6.885, 4.148, 23.243], [3.488, 2.324, 19.518], [5.744, 4.496, 14.901], [1.234, 6.235, 19.976], [3.388, 0.37, 21.851], [3.919, 2.747, 15.375], [8.636, 6.734, 22.141], [10.391, 8.149, 21.655], [1.513, 1.988, 19.993], [7.943, 1.274, 15.667], [10.388, 9.396, 23.242], [6.266, 4.673, 18.995], [3.389, 5.621, 21.854], [4.558, 6.554, 19.762], [5.281, 1.738, 20.021], [1.637, 6.734, 22.139], [3.057, 0.739, 18.343], [9.078, 7.114, 14.313], [1.347, 7.647, 17.255], [8.638, 8.103, 23.612], [8.637, 0.045, 23.67], [7.114, 8.897, 19.621], [1.731, 5.137, 15.894], [10.392, 1.495, 15.051], [10.388, 2.896, 21.661], [3.605, 4.86, 15.321], [2.301, 1.424, 15.015], [2.576, 8.541, 15.805], [0.388, 4.191, 18.102], [5.139, 1.485, 22.14], [3.389, 8.148, 21.656], [1.637, 5.294, 23.666], [5.137, 5.294, 23.668], [7.974, 5.768, 18.412], [1.638, 1.484, 22.143], [8.639, 2.854, 23.616], [1.516, 10.263, 16.334], [5.237, 9.365, 19.99], [8.634, 5.294, 23.669], [6.886, 5.62, 21.853], [1.793, 9.097, 19.471], [6.891, 8.149, 21.655], [1.637, 8.103, 23.61], [6.89, 0.372, 21.853], [1.638, 0.044, 23.668], [5.495, 7.55, 16.518], [10.387, 4.148, 23.245], [7.319, 0.085, 18.643], [4.019, 8.495, 17.506], [8.929, 4.747, 19.86], [8.64, 1.486, 22.144], [10.385, 5.621, 21.855], [7.498, 5.592, 14.36], [8.589, 1.863, 20.046], [10.032, 9.662, 18.564], [7.246, 2.14, 18.752], [1.758, 4.351, 11.597], [10.155, 3.14, 16.502], [3.596, 4.161, 18.966], [10.106, 8.031, 12.099], [6.678, 7.526, 18.267], [4.62, 5.67, 17.186], [1.08, 0.408, 18.254], [9.653, 4.771, 15.33], [7.441, 5.565, 12.583], [3.366, 5.218, 13.446], [4.007, 7.114, 15.246], [3.788, 10.168, 15.173]]}, "structure_after_r2SCAN": {"cell_angstrom": [10.5, 10.5, 29.0], "elements": "O O O O O O Si O O O O O Si Si O O Si O O Si O O Si Si O O O Si O Si Si O O O O O Si O O O Si O O Si Si Si O Si Si Si Si Si O O Si Si O O O O O Si O O Si O O O O O O O Hf O Hf Hf O Hf Hf Hf O Hf O O O O O O O Hf Hf O Hf Hf O O O O Hf O O O Hf O O O O Hf O O O O O Hf O O O Hf Hf Hf O Hf O O O Hf Hf O O O O O O O O O O Hf Hf O O O Hf O U O O U O U O O O O U O O O O O", "tags": "1101110100001111010000111111010101100110101000101111100111111001100000012111212122221221212121112122112121121112211121111222212211221222212111221111111111111111", "positions_angstrom": [[1.676, 2.909, 13.856], [2.197, 0.207, 13.411], [5.738, 10.232, 6.442], [9.945, 1.669, 17.857], [6.042, 2.282, 17.386], [5.1, 2.083, 10.056], [6.43, 6.566, 7.671], [5.21, 9.345, 12.923], [1.25, 0.537, 7.556], [0.655, 1.933, 5.435], [3.642, 8.702, 6.881], [6.142, 5.999, 9.192], [8.475, 2.657, 12.72], [5.069, 6.745, 10.172], [10.053, 1.368, 9.253], [6.633, 0.102, 10.98], [0.728, 7.141, 8.072], [2.397, 2.068, 9.347], [9.621, 7.134, 5.525], [8.644, 1.46, 8.41], [10.139, 5.967, 7.829], [3.02, 0.403, 5.763], [2.864, 5.544, 11.982], [9.146, 8.419, 13.318], [1.35, 7.723, 14.657], [7.189, 2.631, 11.744], [1.378, 9.503, 11.14], [5.308, 9.981, 14.404], [0.461, 9.756, 5.33], [6.375, 9.197, 11.8], [0.999, 1.764, 8.592], [4.243, 5.697, 11.095], [2.16, 6.698, 7.419], [0.791, 7.396, 9.678], [8.792, 1.127, 13.108], [4.944, 6.432, 6.956], [1.363, 0.512, 5.939], [7.592, 2.227, 9.352], [7.716, 8.716, 12.605], [7.773, 0.113, 8.184], [3.765, 1.238, 9.66], [8.379, 9.39, 6.013], [8.352, 3.778, 17.502], [7.14, 9.61, 7.07], [4.124, 10.233, 6.82], [3.674, 7.267, 7.591], [7.845, 3.313, 14.105], [10.28, 2.947, 6.42], [0.976, 7.941, 11.193], [4.846, 5.293, 18.77], [2.031, 0.307, 11.826], [1.024, 3.095, 12.377], [6.212, 8.996, 15.346], [0.056, 8.493, 7.476], [9.87, 8.713, 6.023], [6.608, 1.702, 10.536], [1.156, 1.673, 11.592], [2.069, 6.955, 11.872], [9.883, 3.411, 12.376], [8.783, 7.402, 19.891], [9.428, 9.605, 14.415], [9.252, 5.818, 6.473], [8.962, 2.128, 6.958], [5.863, 7.957, 10.897], [9.112, 0.682, 14.643], [9.746, 4.379, 5.829], [3.961, 7.389, 9.186], [6.796, 8.162, 7.734], [7.65, 5.815, 6.878], [4.055, 0.388, 8.314], [0.745, 3.134, 7.736], [3.446, 0.417, 11.016], [5.272, 6.789, 22.156], [7.305, 6.148, 16.258], [6.232, 2.472, 15.303], [0.383, 6.493, 15.812], [5.271, 2.905, 23.63], [3.813, 8.463, 19.471], [3.521, 4.201, 23.26], [0.292, 7.746, 18.972], [1.772, 2.905, 23.632], [7.023, 9.452, 23.257], [10.522, 0.422, 21.871], [7.021, 2.951, 21.675], [5.836, 0.987, 14.157], [5.274, 8.157, 23.628], [5.271, 0.097, 23.682], [1.677, 2.234, 16.856], [3.52, 2.95, 21.675], [0.363, 4.392, 20.034], [3.522, 9.451, 23.257], [9.69, 6.68, 17.554], [7.019, 4.201, 23.26], [3.624, 2.344, 19.534], [5.825, 4.494, 14.929], [1.336, 6.268, 19.977], [3.522, 0.423, 21.868], [4.012, 2.735, 15.384], [8.77, 6.787, 22.158], [10.525, 8.201, 21.671], [1.652, 1.953, 20.0], [8.023, 1.283, 15.706], [10.522, 9.449, 23.259], [6.353, 4.733, 19.013], [3.523, 5.674, 21.87], [4.655, 6.608, 19.766], [5.419, 1.786, 20.039], [1.771, 6.787, 22.155], [3.224, 0.723, 18.378], [9.133, 7.126, 14.359], [1.477, 7.598, 17.258], [8.772, 8.156, 23.628], [8.771, 0.098, 23.687], [7.242, 8.935, 19.638], [1.774, 5.067, 15.888], [10.478, 1.468, 15.107], [10.523, 2.949, 21.678], [3.681, 4.87, 15.317], [2.404, 1.393, 15.004], [2.688, 8.515, 15.814], [0.494, 4.198, 18.113], [5.273, 1.538, 22.157], [3.523, 8.2, 21.673], [1.771, 5.347, 23.683], [5.271, 5.347, 23.684], [8.054, 5.83, 18.407], [1.772, 1.537, 22.159], [8.773, 2.906, 23.632], [1.632, 10.246, 16.365], [5.376, 9.406, 20.008], [8.768, 5.347, 23.686], [7.02, 5.673, 21.87], [1.892, 9.116, 19.48], [7.025, 8.202, 21.672], [1.771, 8.155, 23.626], [7.024, 0.425, 21.869], [1.773, 0.096, 23.685], [5.606, 7.529, 16.532], [10.521, 4.201, 23.261], [7.46, 0.15, 18.693], [4.131, 8.494, 17.513], [9.038, 4.808, 19.87], [8.774, 1.538, 22.16], [10.519, 5.673, 21.872], [7.636, 5.524, 14.394], [8.724, 1.935, 20.059], [10.178, 9.661, 18.464], [7.366, 2.201, 18.784], [1.819, 4.318, 11.616], [10.279, 3.138, 16.533], [3.684, 4.193, 19.025], [10.139, 7.99, 12.125], [6.783, 7.579, 18.285], [4.676, 5.675, 17.208], [1.224, 0.416, 18.272], [9.674, 4.769, 15.381], [7.662, 5.577, 12.614], [3.394, 5.218, 13.458], [4.104, 7.091, 15.258], [3.883, 10.158, 15.182]]}, "run_times": ["melt and quench of 2 cells with the learned potential PET-MAD, 64 runs (160 atoms): 1,976 to 4,891 s each on 4 vCPUs (AMD EPYC, Intel Xeon).", "r²SCAN relaxation, 128 runs (160 atoms): 357 to 4,882 s each on 16 vCPUs (AMD EPYC, Intel Xeon).", "HSE06 single point, 4 runs (160 atoms): 571 to 777 s each on 16 vCPUs (AMD EPYC)."]}